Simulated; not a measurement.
{"material": "amorphous SiO₂/largely crystalline HfO₂ with an oxide layer of 75% Mo and 25% Dy", "family": "dipole layers between amorphous silica and largely crystalline hafnia", "design": {"dopant": "Mo", "codopant": "Dy", "share": 25}, "added_cations_1e14_per_cm2": {"Dy": 1.81, "Mo": 5.44}, "method": "Learned potentials made this structure. NEP89 quenched the two films, and PET-MAD relaxed them, and then, with every mass set to 25 u, melted the middle of the stack at 5000 K, held it at 3200 K for 4.5 ps, cooled it to 1400 K in 9 ps and then to 100 K, and relaxed it. r²SCAN in our DFT code at 500 eV (PAW, Γ point, dipole correction) then relaxed it for up to 12 steps, towards 0.12 eV/Å. Atoms tagged 0 stayed where the potentials put them, and those tagged 2 moved as one body. The undoped stacks' and crystalline oxides' values were calculated beforehand in our DFT code, with the same PAW files. A threshold shift is the vacuum step of a blank, which is the same stack with a layer of HfO₂, less this stack's. The learned potential is poor for open 4f shells, so it melted Y in place of Dy, and only the DFT relaxation tells the two apart. There Dy is trivalent, with its 4f electrons held in the core, so their levels are left out of the gap.", "check_against_measurements": "This method missed its check: for six elements, differences between mean shifts were 0.32 V off, where 0.25 was allowed and predicting no change gives 0.44. That supports a large change's direction, and not its size. The other quantities are unchecked. Measured with Dy alone, in other stacks: about −0.25 V from a 1 nm cap, of which an unknown share reached the interface (Van Elshocht et al., Journal of Vacuum Science and Technology B 27, 209, 2009). No measured shift was compared for Mo.", "limits": "There is no silicon channel, gate metal or fixed charge, and the layer was put at the interface by hand. The potentials have no explicit long-range electrostatics. PET-MAD's energies favour large dipoles more than r²SCAN's do, so it probably exaggerates differences between layers. The slab's free faces can set its gap. The melt's height is fixed by an assumed volume for each oxide, which the added thickness mostly repeats.", "note": "This is one small glass. Its step scatters from glass to glass by 0.6 to 1.2 V, depending on the layer, so only the mean of many is a prediction. A state's shares are as our DFT code divides it among the atoms, and another division would give other shares.", "caution": "Some of these results are doubtful; see the notes after them.", "zero_of_the_shifts": "The blank only adds HfO₂ to HfO₂, which should shift nothing, yet its vacuum step lies 0.26 ± 0.05 V from that of the stack with no layer, for an unknown cause. So the zero of these shifts is unsure by about that much, and those from the blank were mostly more negative than the measured ones. This layer's mean shift is negative from the blank and positive from the stack with no layer, so the calculation doesn't show which way it moves a threshold.", "threshold_shift_of_all_cells_V": {"mean": -0.153, "standard_error": 0.077, "cells": 123, "mean_from_the_stack_with_no_layer": 0.105}, "r2SCAN": {"vacuum_step_hafnia_less_silica_eV": -1.756, "slab_gap_eV": 1.826, "highest_filled_state_shares": {"O": 0.94, "Si": 0.0, "Hf": 0.06, "Dy": 0.0, "Mo": 0.0}, "lowest_empty_state_shares": {"O": 0.35, "Si": 0.0, "Hf": 0.04, "Dy": 0.0, "Mo": 0.61}, "threshold_shift_V": 0.461, "largest_force_left_eV_per_angstrom": 0.066, "dopants": {"Dy": {"effective_coordination_number": 6.03, "oxygen_bond_angstrom": 2.3, "share_of_its_oxygens_on_Si": 0.08, "share_of_its_oxygens_on_Hf": 0.77}, "Mo": {"effective_coordination_number": 4.55, "oxygen_bond_angstrom": 1.834, "share_of_its_oxygens_on_Si": 0.2, "share_of_its_oxygens_on_Hf": 0.63}}, "Si_O_Si_bridges": 43, "oxygens_on_one_Si": 10, "O_O_bonds": 0}, "structure_from_the_learned_potentials": {"cell_angstrom": [10.5, 10.5, 30.0], "elements": "O O Si O O O O Si O O O Si O O O Si O Si Si O O O O O O O Si O Si Si O O O Si O O Si O Si O Si O O O O Si O O Si O Si O O O O Si O O Si O O Si Si O O Si Si O Si Si O O O O Hf O O O O O O O O O Hf Hf O Hf Hf O O Hf O Hf O O O Hf O Hf Hf O O O O O O Hf Hf O O O Hf Hf O O Hf O Hf O O Hf O O O Hf O O O O Hf Hf O Hf O O O Hf O O O O Hf Hf Dy O Mo O O O O Mo O O Mo O O Mo O Mo O O Dy O O O O O O O O O Mo", "tags": "10001001100001100100101100100110101011111001100111110011100001001111001122121112221222121112211211212121222122111212121122221221111222112111212111111111111111111111111111111", "positions_angstrom": [[6.417, 9.094, 9.748], [10.329, 9.98, 5.311], [3.38, 1.358, 6.014], [6.757, 5.049, 8.208], [0.373, 9.354, 9.989], [6.169, 8.656, 5.511], [4.841, 9.188, 7.693], [5.0, 0.379, 13.497], [2.113, 2.262, 15.377], [3.032, 5.545, 5.086], [8.821, 7.913, 5.387], [7.364, 7.682, 6.054], [7.902, 3.769, 6.239], [8.411, 7.518, 10.018], [3.319, 2.183, 10.352], [0.332, 0.782, 6.129], [10.494, 8.426, 7.419], [4.222, 2.076, 9.003], [10.331, 9.633, 8.508], [9.469, 2.91, 8.235], [9.336, 4.08, 10.656], [4.723, 3.605, 8.835], [5.744, 5.586, 10.588], [5.298, 0.886, 9.258], [10.488, 4.592, 6.531], [1.016, 7.548, 5.12], [10.295, 3.399, 9.541], [3.54, 8.05, 5.748], [9.413, 3.357, 6.674], [6.338, 5.805, 12.106], [8.275, 2.114, 12.064], [0.295, 0.471, 7.733], [0.467, 2.074, 10.212], [10.304, 8.426, 5.789], [5.174, 5.942, 13.236], [1.853, 0.997, 5.694], [3.151, 9.41, 11.608], [7.244, 7.126, 12.309], [3.362, 2.591, 11.923], [5.055, 0.741, 15.13], [0.959, 1.391, 11.584], [9.912, 2.078, 5.807], [6.963, 6.157, 5.751], [6.891, 3.277, 10.178], [0.872, 4.515, 9.01], [3.625, 4.202, 5.852], [1.872, 6.428, 7.251], [2.115, 8.179, 11.833], [7.758, 8.596, 9.013], [3.884, 9.348, 10.185], [5.993, 4.412, 9.47], [10.321, 0.594, 12.397], [3.558, 1.579, 7.621], [3.666, 2.724, 5.162], [3.873, 4.074, 12.244], [5.083, 9.776, 9.188], [4.361, 1.662, 12.755], [4.324, 0.111, 5.547], [2.386, 6.914, 5.768], [5.187, 4.408, 6.219], [7.48, 7.823, 7.654], [8.535, 7.764, 11.605], [4.714, 9.126, 6.092], [2.556, 3.998, 7.075], [2.003, 0.102, 11.558], [7.984, 3.485, 11.359], [4.251, 4.692, 13.7], [1.807, 2.502, 12.407], [6.7, 4.818, 6.597], [1.29, 4.928, 7.487], [7.336, 4.553, 12.409], [8.707, 9.848, 8.695], [6.417, 5.703, 24.85], [1.167, 8.457, 23.089], [4.78, 5.722, 20.745], [1.159, 5.73, 22.898], [8.701, 7.068, 16.216], [3.787, 6.565, 18.902], [7.851, 1.904, 14.819], [4.671, 8.459, 23.077], [4.669, 0.484, 22.892], [6.417, 0.453, 24.845], [5.934, 7.276, 20.943], [2.914, 5.705, 24.844], [9.92, 9.577, 23.387], [8.165, 1.74, 24.482], [6.333, 6.576, 18.4], [8.166, 6.989, 24.479], [1.276, 5.907, 20.789], [2.813, 7.146, 21.106], [4.73, 4.112, 19.155], [4.667, 1.742, 24.476], [4.666, 3.208, 23.087], [4.619, 0.563, 20.701], [6.379, 4.442, 20.974], [9.917, 8.142, 24.914], [3.832, 1.359, 18.845], [6.642, 8.266, 19.458], [6.415, 8.144, 24.901], [2.888, 8.367, 19.529], [4.667, 6.994, 24.471], [8.292, 9.582, 19.617], [6.415, 2.894, 24.911], [4.808, 9.375, 19.304], [1.163, 3.205, 23.086], [9.914, 5.7, 24.85], [8.173, 8.454, 23.089], [4.992, 5.506, 17.543], [9.912, 4.324, 23.379], [9.913, 2.892, 24.907], [6.413, 9.932, 21.251], [10.212, 7.439, 21.189], [8.053, 0.681, 20.841], [2.913, 4.325, 23.379], [9.95, 9.963, 21.248], [2.92, 8.144, 24.901], [8.326, 0.612, 13.311], [9.92, 0.452, 24.858], [6.317, 2.559, 15.757], [0.972, 2.081, 19.235], [2.914, 2.893, 24.906], [2.92, 9.576, 23.376], [8.172, 0.478, 22.901], [4.668, 5.729, 22.894], [8.493, 2.105, 19.369], [1.165, 1.74, 24.478], [2.921, 0.452, 24.843], [2.906, 1.895, 21.051], [2.72, 8.496, 14.651], [2.922, 9.823, 21.143], [6.772, 3.352, 19.153], [6.417, 4.325, 23.381], [8.163, 3.201, 23.087], [1.164, 6.991, 24.478], [10.103, 4.49, 21.207], [6.8, 9.132, 17.327], [8.164, 5.728, 22.898], [1.226, 0.677, 20.821], [3.042, 4.047, 17.277], [1.022, 4.506, 19.177], [1.162, 0.482, 22.898], [6.495, 4.151, 17.155], [6.423, 9.577, 23.376], [2.885, 3.133, 19.406], [4.861, 0.066, 17.316], [4.304, 6.654, 16.031], [2.023, 3.892, 15.783], [2.881, 4.538, 21.075], [1.092, 9.593, 19.456], [5.023, 3.762, 14.766], [6.236, 1.705, 17.57], [2.794, 7.674, 16.097], [6.261, 1.775, 20.402], [0.95, 7.19, 19.082], [0.391, 9.019, 12.076], [8.811, 7.35, 18.987], [9.786, 9.285, 17.461], [10.033, 3.268, 19.837], [6.484, 0.09, 13.012], [8.425, 8.795, 16.489], [0.355, 4.23, 16.23], [1.331, 6.724, 16.367], [10.096, 5.935, 17.616], [2.778, 4.976, 14.443], [4.122, 9.644, 12.875], [10.078, 7.302, 11.968], [8.869, 4.343, 18.827], [8.757, 9.308, 12.057], [9.99, 1.956, 21.208], [0.467, 9.106, 13.753], [8.473, 9.669, 14.975], [3.053, 8.947, 17.39], [9.99, 8.507, 19.813]]}, "structure_after_r2SCAN": {"cell_angstrom": [10.5, 10.5, 30.0], "elements": "O O Si O O O O Si O O O Si O O O Si O Si Si O O O O O O O Si O Si Si O O O Si O O Si O Si O Si O O O O Si O O Si O Si O O O O Si O O Si O O Si Si O O Si Si O Si Si O O O O Hf O O O O O O O O O Hf Hf O Hf Hf O O Hf O Hf O O O Hf O Hf Hf O O O O O O Hf Hf O O O Hf Hf O O Hf O Hf O O Hf O O O Hf O O O O Hf Hf O Hf O O O Hf O O O O Hf Hf Dy O Mo O O O O Mo O O Mo O O Mo O Mo O O Dy O O O O O O O O O Mo", "tags": "10001001100001100100101100100110101011111001100111110011100001001111001122121112221222121112211211212121222122111212121122221221111222112111212111111111111111111111111111111", "positions_angstrom": [[6.45, 9.045, 9.764], [10.329, 9.98, 5.311], [3.38, 1.358, 6.014], [6.757, 5.049, 8.208], [0.441, 9.334, 9.956], [6.169, 8.656, 5.511], [4.841, 9.188, 7.693], [5.084, 0.074, 13.362], [2.218, 1.75, 15.044], [3.032, 5.545, 5.086], [8.821, 7.913, 5.387], [7.364, 7.682, 6.054], [7.902, 3.769, 6.239], [8.424, 7.385, 9.979], [3.401, 2.042, 10.314], [0.332, 0.782, 6.129], [10.494, 8.426, 7.419], [4.294, 2.046, 8.962], [10.331, 9.633, 8.508], [9.469, 2.91, 8.235], [9.379, 3.925, 10.698], [4.723, 3.605, 8.835], [5.813, 5.512, 10.618], [5.41, 0.879, 9.17], [10.488, 4.592, 6.531], [1.016, 7.548, 5.12], [10.343, 3.344, 9.529], [3.54, 8.05, 5.748], [9.413, 3.357, 6.674], [6.43, 5.63, 12.13], [8.204, 1.878, 11.939], [0.295, 0.471, 7.733], [0.571, 2.018, 10.154], [10.304, 8.426, 5.789], [5.278, 5.735, 13.275], [1.853, 0.997, 5.694], [3.197, 9.262, 11.526], [7.398, 6.908, 12.341], [3.486, 2.389, 11.884], [5.153, 0.4, 14.99], [1.054, 1.286, 11.504], [9.912, 2.078, 5.807], [6.963, 6.157, 5.751], [6.923, 3.205, 10.096], [0.881, 4.498, 9.011], [3.625, 4.202, 5.852], [1.872, 6.428, 7.251], [2.162, 8.027, 11.627], [7.784, 8.53, 9.036], [3.944, 9.364, 10.13], [6.02, 4.375, 9.458], [10.372, 0.483, 12.248], [3.558, 1.579, 7.621], [3.666, 2.724, 5.162], [4.137, 3.808, 12.23], [5.16, 9.773, 9.159], [4.45, 1.382, 12.668], [4.324, 0.111, 5.547], [2.386, 6.914, 5.768], [5.187, 4.408, 6.219], [7.48, 7.823, 7.654], [8.64, 7.556, 11.562], [4.714, 9.126, 6.092], [2.556, 3.998, 7.075], [2.08, -0.021, 11.539], [7.997, 3.3, 11.303], [4.398, 4.439, 13.706], [1.922, 2.368, 12.357], [6.7, 4.818, 6.597], [1.29, 4.928, 7.487], [7.362, 4.326, 12.402], [8.725, 9.804, 8.771], [6.604, 5.022, 24.547], [1.354, 7.776, 22.787], [4.93, 5.055, 20.451], [1.345, 5.048, 22.596], [8.843, 6.565, 15.862], [3.946, 5.895, 18.612], [8.027, 1.548, 14.723], [4.858, 7.778, 22.775], [4.856, -0.198, 22.59], [6.604, -0.228, 24.543], [6.105, 6.598, 20.579], [3.101, 5.023, 24.541], [10.106, 8.896, 23.084], [8.352, 1.059, 24.18], [6.443, 6.085, 17.932], [8.352, 6.308, 24.177], [1.434, 5.261, 20.486], [2.97, 6.494, 20.803], [4.909, 3.493, 18.849], [4.854, 1.06, 24.174], [4.852, 2.526, 22.785], [4.811, -0.106, 20.416], [6.539, 3.785, 20.701], [10.103, 7.46, 24.612], [4.014, 0.714, 18.57], [6.845, 7.615, 19.132], [6.601, 7.463, 24.599], [3.077, 7.714, 19.22], [4.853, 6.312, 24.169], [8.508, 8.961, 19.325], [6.601, 2.213, 24.608], [4.978, 8.73, 18.997], [1.349, 2.523, 22.784], [10.101, 5.018, 24.547], [8.36, 7.772, 22.787], [5.148, 4.88, 17.208], [10.099, 3.642, 23.077], [10.1, 2.211, 24.605], [6.603, 9.252, 20.944], [10.345, 6.773, 20.903], [8.236, 0.038, 20.552], [3.1, 3.644, 23.077], [10.145, 9.288, 20.958], [3.107, 7.462, 24.598], [8.414, 0.358, 13.14], [10.107, -0.23, 24.556], [6.443, 2.099, 15.614], [1.168, 1.434, 18.953], [3.101, 2.212, 24.604], [3.106, 8.895, 23.073], [8.359, -0.203, 22.599], [4.855, 5.048, 22.592], [8.676, 1.46, 19.093], [1.352, 1.059, 24.176], [3.108, -0.229, 24.541], [3.102, 1.232, 20.774], [2.718, 7.773, 14.319], [3.116, 9.158, 20.844], [6.96, 2.711, 18.907], [6.604, 3.644, 23.079], [8.35, 2.519, 22.784], [1.35, 6.31, 24.176], [10.274, 3.829, 20.924], [7.0, 8.639, 17.05], [8.351, 5.047, 22.595], [1.426, 0.025, 20.522], [3.119, 3.405, 17.043], [1.185, 3.849, 18.909], [1.349, -0.199, 22.595], [6.767, 3.602, 16.993], [6.61, 8.895, 23.074], [3.068, 2.493, 19.128], [5.036, -0.531, 17.057], [4.399, 6.111, 15.788], [2.086, 3.346, 15.554], [3.051, 3.879, 20.784], [1.269, 8.937, 19.175], [5.158, 3.55, 14.838], [6.387, 1.158, 17.368], [2.858, 7.059, 15.817], [6.444, 1.115, 20.156], [1.071, 6.54, 18.801], [0.478, 8.888, 11.957], [8.93, 6.716, 18.715], [9.981, 8.684, 17.187], [10.222, 2.62, 19.552], [6.565, -0.218, 12.88], [8.611, 8.294, 16.19], [0.405, 3.602, 15.988], [1.423, 6.087, 16.174], [10.138, 5.352, 17.305], [2.849, 4.555, 14.318], [4.141, 9.362, 12.833], [10.187, 7.144, 11.901], [9.058, 3.702, 18.571], [8.858, 9.12, 11.951], [10.17, 1.287, 20.903], [0.663, 9.068, 13.62], [8.634, 9.279, 14.748], [3.168, 8.354, 17.081], [10.16, 7.867, 19.547]]}, "notes_on_the_results": {"known_limit": "Where our DFT code holds a lanthanide's 4f shell in the core, it uses pslibrary's PAW files with an added f projector. That projector was set by agreement with VASP, so a repeat in VASP isn't wholly independent. "}, "run_times": ["melt and quench of 2 cells with the learned potential PET-MAD, 64 runs (173 atoms): 3,286 to 8,444 s each on 4 vCPUs (AMD EPYC, Intel Xeon).", "r²SCAN relaxation in our DFT code, 126 runs (173 atoms): 131 to 970 s each on 16 vCPUs (AMD EPYC, Intel Xeon).", "HSE06 single point in our DFT code, 4 runs (173 atoms): 811 to 1,374 s each on 16 vCPUs (AMD EPYC, Intel Xeon)."]}